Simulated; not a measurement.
{"material": "amorphous SiO₂/largely crystalline HfO₂ with an oxide layer of Ra, at 3.6×10¹⁴ cations/cm²", "family": "thinner and thicker dipole layers between amorphous silica and largely crystalline hafnia", "design": {"dopant": "Ra", "codopant": null, "share": 50, "cations": 4}, "added_cations_1e14_per_cm2": {"Ra": 3.63}, "method": "Learned potentials made this structure. NEP89 quenched the two films, and PET-MAD relaxed them, and then, with every mass set to 25 u, melted the middle of the stack at 5000 K, held it at 3200 K for 4.5 ps, cooled it to 1400 K in 9 ps and then to 100 K, and relaxed it. r²SCAN at 500 eV (PAW, Γ point, dipole correction) then relaxed it for up to 12 steps, towards 0.12 eV/Å. Atoms tagged 0 stayed where the potentials put them, and those tagged 2 moved as one body. The undoped stacks' and crystalline oxides' values were calculated beforehand in the DFT code, with the same PAW files. A threshold shift is the vacuum step of a blank, which is the same stack with a layer of HfO₂, less this stack's. The blank's layer has as many cations as this one. What HSE06 adds to the blank is taken from a blank with eight. No cell was tested for whether bonds still join the silica to the hafnia.", "check_against_measurements": "At this dose the method failed its check. With La, Al and Y, mean shifts from the blank were 0.165 V off, where predicting no shift gives 0.166, though the three came out in the measured order. From the stack with no layer, which wasn't the check's zero, they were 0.05 V off. The measured values were interpolated or scaled from other doses, and the other elements and quantities are unchecked at this one. No measured shift was compared for Ra.", "limits": "There is no silicon channel, gate metal or fixed charge, and the layer was put at the interface by hand. The potentials have no explicit long-range electrostatics. PET-MAD's energies favour large dipoles more than r²SCAN's do, so it probably exaggerates differences between layers. The slab's free faces can set its gap. The melt's height is fixed by an assumed volume for each oxide, which the added thickness mostly repeats.", "note": "This is one small glass. Its step scatters from glass to glass by 0.6 to 1.2 V, depending on the layer, so only the mean of many is a prediction. A state's shares are as the DFT code divides it among the atoms, and another division would give other shares.", "zero_of_the_shifts": "The blank only adds HfO₂ to HfO₂, which should shift nothing, yet its vacuum step lies 0.21 ± 0.05 V from that of the stack with no layer, for an unknown cause. So the zero of these shifts is unsure by about that much, and those from the blank were mostly more negative than the measured ones.", "threshold_shift_of_all_cells_V": {"mean": -0.875, "standard_error": 0.082, "cells": 128, "mean_from_the_stack_with_no_layer": -0.662}, "r2SCAN": {"vacuum_step_hafnia_less_silica_eV": -1.367, "slab_gap_eV": 3.754, "highest_filled_state_shares": {"O": 0.9, "Si": 0.03, "Hf": 0.0, "Ra": 0.06}, "lowest_empty_state_shares": {"O": 0.43, "Si": 0.0, "Hf": 0.56, "Ra": 0.01}, "threshold_shift_V": -0.044, "largest_force_left_eV_per_angstrom": 0.075, "dopants": {"Ra": {"effective_coordination_number": 4.71, "oxygen_bond_angstrom": 2.698, "share_of_its_oxygens_on_Si": 0.47, "share_of_its_oxygens_on_Hf": 0.67}}, "Si_O_Si_bridges": 44, "oxygens_on_one_Si": 8, "O_O_bonds": 0}, "structure_from_the_learned_potentials": {"cell_angstrom": [10.5, 10.5, 28.0], "elements": "O Si O Si O O Si Si O Si O Si O O O O Si O O O O Si Si O O O Si O O O O O Si O O O O Si O O O O Si O O Si Si Si O O O Si O O Si O O O O O O Si Si O O O O O Si Si Si Si O Hf O O Hf O O O Hf Hf O O O Hf O Hf O Hf O O Hf O O O O Hf O O O O O Hf Hf O O Hf Hf O O Hf Hf O Hf O O Hf O O O O O O O O Hf O Hf O Hf O O O O O O Hf O O O Hf Hf Hf Ra Ra Ra O Ra O O O", "tags": "00111000011111000101011110011001010101110110101111110011011000000000001111222222211212111121222212111111212122222222212111122221112212121111211111111111", "positions_angstrom": [[10.264, 2.8, 5.421], [2.263, 7.018, 6.966], [2.79, 6.211, 11.01], [8.721, 0.287, 11.308], [4.054, 8.36, 10.753], [3.798, 2.827, 8.211], [10.419, 5.594, 7.461], [8.931, 3.667, 5.93], [3.517, 6.931, 5.963], [4.649, 9.432, 11.816], [5.776, 2.025, 9.618], [4.285, 2.672, 9.743], [7.329, 4.035, 11.386], [5.568, 10.37, 10.926], [2.628, 7.058, 8.546], [5.298, 7.05, 7.787], [6.586, 6.3, 8.379], [10.34, 0.157, 10.928], [7.691, 7.498, 8.444], [8.78, 6.143, 10.421], [1.378, 5.684, 6.783], [2.612, 3.661, 14.063], [7.076, 9.601, 13.687], [9.14, 2.664, 9.944], [3.361, 1.789, 10.792], [4.754, 1.205, 6.269], [3.985, 2.627, 6.606], [7.836, 0.272, 9.938], [4.818, 2.085, 13.047], [5.816, 10.239, 8.24], [1.142, 0.468, 6.052], [5.647, 8.94, 13.049], [9.658, 3.0, 8.492], [2.284, 2.178, 13.361], [2.437, 2.69, 6.058], [5.336, 5.663, 12.107], [10.167, 6.987, 8.238], [6.954, 5.635, 11.361], [4.206, 4.137, 10.366], [8.215, 9.719, 12.48], [7.506, 3.908, 5.144], [1.498, 8.473, 10.544], [6.263, 0.477, 9.612], [3.308, 9.922, 7.362], [9.805, 3.932, 12.35], [5.055, 7.336, 6.199], [0.4, 9.499, 9.889], [9.007, 7.266, 9.317], [6.276, 5.916, 9.895], [8.468, 1.705, 12.083], [9.509, 8.661, 9.944], [3.908, 5.152, 11.564], [1.452, 8.335, 6.458], [1.031, 9.946, 8.458], [2.783, 7.55, 10.105], [3.478, 10.341, 12.541], [5.306, 8.948, 5.976], [3.098, 4.576, 12.836], [7.61, 6.46, 12.59], [5.923, 6.235, 5.334], [10.247, 4.506, 8.644], [1.723, 9.815, 7.036], [6.281, 4.722, 5.905], [6.855, 5.044, 7.394], [4.933, 3.802, 5.977], [8.547, 2.899, 7.313], [9.44, 5.187, 6.24], [0.447, 2.175, 7.906], [0.943, 2.064, 6.337], [4.836, 10.209, 6.934], [3.473, 1.496, 12.404], [8.723, 3.222, 11.424], [6.747, 0.558, 14.326], [0.371, 9.141, 17.116], [0.607, 6.176, 22.793], [0.602, 8.618, 22.854], [9.357, 2.23, 22.432], [2.353, 6.225, 20.834], [4.103, 6.175, 22.791], [2.354, 0.978, 20.85], [2.353, 7.471, 22.423], [4.08, 3.781, 17.229], [3.1, 6.833, 15.099], [9.354, 8.95, 21.041], [1.537, 7.509, 17.647], [5.856, 2.23, 22.432], [9.295, 10.457, 16.927], [6.017, 0.954, 18.633], [4.223, 7.458, 18.565], [2.637, 6.369, 18.824], [5.851, 6.229, 20.833], [9.79, 2.566, 17.098], [0.606, 4.812, 21.316], [2.354, 3.696, 21.035], [7.605, 8.618, 22.856], [0.605, 3.374, 22.85], [3.856, 3.506, 15.151], [9.354, 7.474, 22.424], [6.811, 7.382, 17.407], [9.32, 8.033, 18.018], [2.383, 5.078, 17.224], [7.031, 3.484, 14.718], [0.544, 2.285, 19.226], [9.37, 6.164, 18.607], [4.104, 10.064, 21.332], [1.33, 4.366, 14.783], [9.357, 6.226, 20.837], [0.745, 3.677, 17.771], [7.606, 10.066, 21.334], [5.856, 3.7, 21.037], [7.606, 0.932, 22.809], [2.355, 2.227, 22.432], [0.604, 10.064, 21.333], [9.358, 3.696, 21.033], [7.608, 4.812, 21.314], [0.608, 0.93, 22.809], [4.102, 8.616, 22.852], [9.266, 1.274, 18.667], [4.106, 0.93, 22.808], [2.481, 2.556, 17.63], [1.922, 10.399, 16.951], [0.624, 5.171, 19.237], [10.14, 5.348, 16.924], [5.856, 8.954, 21.045], [7.608, 3.375, 22.847], [5.855, 0.982, 20.85], [5.854, 7.472, 22.423], [0.528, 10.161, 19.127], [7.692, 9.116, 17.084], [7.52, 8.697, 14.964], [4.104, 4.812, 21.315], [2.353, 8.95, 21.041], [7.638, 10.159, 19.094], [9.355, 0.976, 20.851], [6.076, 10.212, 17.047], [7.603, 6.177, 22.787], [7.542, 2.216, 18.74], [2.153, 0.901, 18.741], [7.662, 5.302, 19.14], [0.38, 8.02, 15.413], [4.104, 3.373, 22.848], [5.702, 2.188, 14.851], [1.407, 6.319, 15.807], [5.846, 6.193, 18.632], [9.478, 2.365, 14.574], [6.105, 6.088, 14.651], [3.931, 9.076, 16.052], [5.235, 2.149, 16.983], [10.177, 6.503, 12.567], [5.525, 5.084, 17.024], [4.059, 0.228, 19.11], [4.104, 4.829, 19.163]]}, "structure_after_r2SCAN": {"cell_angstrom": [10.5, 10.5, 28.0], "elements": "O Si O Si O O Si Si O Si O Si O O O O Si O O O O Si Si O O O Si O O O O O Si O O O O Si O O O O Si O O Si Si Si O O O Si O O Si O O O O O O Si Si O O O O O Si Si Si Si O Hf O O Hf O O O Hf Hf O O O Hf O Hf O Hf O O Hf O O O O Hf O O O O O Hf Hf O O Hf Hf O O Hf Hf O Hf O O Hf O O O O O O O O Hf O Hf O Hf O O O O O O Hf O O O Hf Hf Hf Ra Ra Ra O Ra O O O", "tags": "00111000011111000101011110011001010101110110101111110011011000000000001111222222211212111121222212111111212122222222212111122221112212121111211111111111", "positions_angstrom": [[10.264, 2.8, 5.421], [2.263, 7.018, 6.966], [2.794, 6.142, 11.022], [8.741, 0.18, 11.25], [4.176, 8.217, 10.643], [3.798, 2.827, 8.211], [10.419, 5.594, 7.461], [8.931, 3.667, 5.93], [3.517, 6.931, 5.963], [4.774, 9.254, 11.73], [5.829, 1.98, 9.604], [4.327, 2.603, 9.719], [7.302, 3.964, 11.331], [5.675, 10.261, 10.9], [2.628, 7.058, 8.546], [5.298, 7.05, 7.787], [6.586, 6.3, 8.379], [10.375, 0.116, 10.911], [7.691, 7.498, 8.444], [8.754, 6.048, 10.341], [1.378, 5.684, 6.783], [2.726, 3.355, 13.947], [7.183, 9.31, 13.594], [9.138, 2.624, 9.924], [3.422, 1.626, 10.69], [4.754, 1.205, 6.269], [3.985, 2.627, 6.606], [7.901, 0.189, 9.848], [4.947, 1.814, 12.895], [5.816, 10.239, 8.24], [1.142, 0.468, 6.052], [5.735, 8.717, 12.958], [9.658, 3.0, 8.492], [2.388, 1.892, 13.241], [2.437, 2.69, 6.058], [5.337, 5.585, 12.091], [10.167, 6.987, 8.238], [6.957, 5.574, 11.325], [4.222, 4.057, 10.346], [8.297, 9.552, 12.385], [7.506, 3.908, 5.144], [1.578, 8.455, 10.549], [6.323, 0.437, 9.598], [3.308, 9.922, 7.362], [9.771, 3.806, 12.337], [5.055, 7.336, 6.199], [0.445, 9.448, 9.895], [9.001, 7.227, 9.318], [6.253, 5.896, 9.878], [8.408, 1.586, 12.013], [9.574, 8.572, 10.0], [3.923, 5.059, 11.55], [1.452, 8.335, 6.458], [1.031, 9.946, 8.458], [2.826, 7.481, 10.106], [3.552, 10.11, 12.428], [5.306, 8.948, 5.976], [3.129, 4.343, 12.754], [7.645, 6.395, 12.524], [5.923, 6.235, 5.334], [10.247, 4.506, 8.644], [1.723, 9.815, 7.036], [6.281, 4.722, 5.905], [6.855, 5.044, 7.394], [4.933, 3.802, 5.977], [8.547, 2.899, 7.313], [9.44, 5.187, 6.24], [0.447, 2.175, 7.906], [0.943, 2.064, 6.337], [4.836, 10.209, 6.934], [3.581, 1.256, 12.279], [8.678, 3.128, 11.409], [6.873, 0.24, 14.286], [0.493, 8.637, 16.968], [0.726, 5.631, 22.619], [0.721, 8.073, 22.681], [9.475, 1.685, 22.258], [2.472, 5.68, 20.66], [4.221, 5.63, 22.617], [2.473, 0.433, 20.676], [2.472, 6.926, 22.249], [4.19, 3.288, 17.082], [3.227, 6.357, 15.027], [9.472, 8.405, 20.867], [1.629, 7.011, 17.532], [5.975, 1.685, 22.258], [9.419, 9.941, 16.776], [6.121, 0.43, 18.449], [4.367, 6.926, 18.386], [2.774, 5.876, 18.661], [5.969, 5.684, 20.66], [9.902, 2.058, 16.953], [0.725, 4.268, 21.142], [2.473, 3.151, 20.861], [7.724, 8.073, 22.682], [0.723, 2.83, 22.677], [3.98, 3.161, 15.012], [9.472, 6.929, 22.251], [6.998, 6.84, 17.25], [9.453, 7.524, 17.876], [2.501, 4.583, 17.096], [7.191, 3.148, 14.576], [0.676, 1.769, 19.07], [9.473, 5.65, 18.436], [4.223, 9.52, 21.158], [1.421, 3.942, 14.706], [9.476, 5.681, 20.664], [0.858, 3.16, 17.614], [7.724, 9.521, 21.161], [5.974, 3.156, 20.863], [7.724, 0.388, 22.635], [2.473, 1.683, 22.259], [0.723, 9.52, 21.159], [9.477, 3.151, 20.859], [7.726, 4.267, 21.14], [0.726, 0.386, 22.635], [4.221, 8.071, 22.679], [9.387, 0.757, 18.489], [4.224, 0.385, 22.634], [2.595, 2.039, 17.442], [2.039, 9.894, 16.79], [0.722, 4.644, 19.079], [10.236, 4.841, 16.778], [5.974, 8.409, 20.871], [7.726, 2.83, 22.673], [5.974, 0.437, 20.676], [5.972, 6.927, 22.249], [0.66, 9.639, 18.975], [7.817, 8.615, 16.935], [7.641, 8.349, 14.822], [4.223, 4.267, 21.142], [2.472, 8.406, 20.868], [7.752, 9.629, 18.936], [9.474, 0.432, 20.678], [6.168, 9.652, 16.93], [7.721, 5.633, 22.613], [7.661, 1.677, 18.592], [2.277, 0.383, 18.554], [7.783, 4.759, 18.992], [0.495, 7.543, 15.252], [4.222, 2.828, 22.675], [5.851, 1.889, 14.696], [1.53, 5.853, 15.691], [5.988, 5.663, 18.449], [9.679, 2.023, 14.39], [6.264, 5.732, 14.614], [4.062, 8.688, 15.764], [5.365, 1.667, 16.821], [10.234, 6.403, 12.471], [5.684, 4.532, 16.89], [4.171, -0.281, 18.95], [4.221, 4.299, 19.01]]}, "run_times": ["melt and quench of 2 cells with the learned potential PET-MAD, 64 runs (152 atoms): 1,861 to 4,522 s each on 4 vCPUs (AMD EPYC, Intel Xeon).", "r²SCAN relaxation, 128 runs (152 atoms): 225 to 1,373 s each on 16 vCPUs (AMD EPYC, Intel Xeon).", "HSE06 single point, 4 runs (152 atoms): 377 to 443 s each on 16 vCPUs (AMD EPYC)."]}